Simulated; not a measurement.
{"formula": "AgMgAsO4", "space_group": "I-4", "property": "infrared spectrum", "method": {"name": "r²SCAN, from the harmonic vibrations at Γ and the Born charges", "program": "dft", "known_error": "In our tests of r²SCAN on 200 measured infrared and Raman lines of 41 crystals, half of the frequencies were within 1.6% and nine in ten within 7%, soft ones worst, but no intensity was compared with a measurement."}, "notes": ["By symmetry, the optical modes are 3A, seen in Raman spectra alone; and 5B + 5E, seen in both Raman and infrared spectra.", "Only a few kinds of bond are examined in naming a mode's motion, so it may also stretch others.", "The lines are at their harmonic, transverse frequencies. Stability away from Γ wasn't calculated. Intensities are areas, averaged over directions and for a mole of the formula as it's written. A relative one has the largest as 100, and is null where symmetry forbids the line. Brackets give the direction of the field that is absorbed. Only the main shares of the kinetic energy are given.", "The remaining notes are on the crystal's structure and ground state.", "r²SCAN puts Cu's and Ag's filled d levels too high, so such a compound's gap is typically 0.8 to 1.5 eV too narrow, and can close."], "caution": "Some of these results are doubtful; see the notes after them.", "values": {"infrared_active_lines": 10, "strongest_line_cm-1": 839, "its_intensity_km_per_mol": 950, "total_intensity_km_per_mol": 3131, "highest_polar_longitudinal_frequency_cm-1": 892, "lines": [{"frequency_cm-1": 69, "symmetry": "B (∥ c)", "relative_intensity": 3, "raman_active": true, "kinetic_energy": "Ag 60%, O 17%, As 16%"}, {"frequency_cm-1": 89, "symmetry": "E (⊥ c)", "relative_intensity": 4, "raman_active": true, "kinetic_energy": "Ag 47%, O 34%, As 18%"}, {"frequency_cm-1": 174, "symmetry": "E (⊥ c)", "relative_intensity": 0, "raman_active": true, "kinetic_energy": "O 72%", "motion": "turns AsO₄ groups"}, {"frequency_cm-1": 299, "symmetry": "B (∥ c)", "relative_intensity": 37, "raman_active": true, "kinetic_energy": "O 51%, Mg 49%"}, {"frequency_cm-1": 302, "symmetry": "A", "relative_intensity": null, "raman_active": true, "kinetic_energy": "O 100%", "motion": "bends AsO₄ groups"}, {"frequency_cm-1": 337, "symmetry": "E (⊥ c)", "relative_intensity": 21, "raman_active": true, "kinetic_energy": "Mg 43%, O 34%, As 22%"}, {"frequency_cm-1": 346, "symmetry": "B (∥ c)", "relative_intensity": 6, "raman_active": true, "kinetic_energy": "O 55%, As 33%", "motion": "bends AsO₄ groups"}, {"frequency_cm-1": 363, "symmetry": "A", "relative_intensity": null, "raman_active": true, "kinetic_energy": "O 100%", "motion": "turns AsO₄ groups"}, {"frequency_cm-1": 472, "symmetry": "B (∥ c)", "relative_intensity": 0, "raman_active": true, "kinetic_energy": "O 71%, Mg 23%", "motion": "bends AsO₄ groups"}, {"frequency_cm-1": 498, "symmetry": "E (⊥ c)", "relative_intensity": 88, "raman_active": true, "kinetic_energy": "O 54%, Mg 34%", "motion": "stretches Mg–O"}, {"frequency_cm-1": 822, "symmetry": "B (∥ c)", "relative_intensity": 70, "raman_active": true, "kinetic_energy": "O 82%, As 17%", "motion": "stretches As–O antisymmetrically"}, {"frequency_cm-1": 839, "symmetry": "E (⊥ c)", "relative_intensity": 100, "raman_active": true, "kinetic_energy": "O 82%, As 17%", "motion": "stretches As–O antisymmetrically"}, {"frequency_cm-1": 849, "symmetry": "A", "relative_intensity": null, "raman_active": true, "kinetic_energy": "O 100%", "motion": "stretches As–O symmetrically"}]}, "structure": {"cell": {"a": 5.25, "c": 7.857}, "sites": [["Ag", "2a", 0, 0, 0], ["Mg", "2b", 0, 0, 0.5], ["As", "2c", 0, 0.5, 0.25], ["O", "8g", 0.1494, 0.2806, 0.3713]], "relaxed_in": "r²SCAN", "starting_structure": "a calculated one from the Alexandria database"}, "ground_state": {"method": "r²SCAN", "program": "dft", "energy_above_hull_meV_per_atom": 55, "magnetic_order": "none"}, "notes_on_the_results": {"notes": ["The second strongest line, at 498 cm⁻¹, is 88% as strong as the strongest, so a small error could make them change places.", "The Born charges, as means over directions and each element's atoms, are 1.27 for Ag, 2.04 for Mg, 3.27 for As and −1.64 for O. A line's dipole needn't follow from the mean Born charges, since their principal values run from −2.28 to −1.07 for O."]}, "run_times": {"this_property": ["r²SCAN DFPT Γ-point phonons, permittivity and Born charges with their ground state (7 atoms, 5×5×5 k-mesh, further k-points of its own for the field's response): 15 s on 16 vCPUs (AMD EPYC)."]}}